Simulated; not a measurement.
{"formula": "SrSnO3", "space_group": "Cmcm", "property": "point defect", "of": {"defect": "interstitial H"}, "method": {"name": "DD-RSH-CAM supercell at one k-point, with the atoms held where r²SCAN left them after a search in PBEsol, and corrected for its size", "program": "VASP 6.6.1, with our DFT code for the band gap and the permittivities, and pydefect 0.10.1 for the correction", "known_error": "Hydrogen's levels were 0.13 eV from measured ones on average in eight semiconductors, though in wide gaps it came out deep where a shallow state is also seen."}, "notes": ["Charges from +1 to −1 were calculated, in a supercell of 50 atoms whose images lie 9.5 Å apart. There, at one mean-value k-point, away from Γ, VASP relaxed twelve defect structures with PBEsol, and then, with r²SCAN, the best at each charge that the defect held. A relaxation stops, often at its first step in the second functional, once it is predicted to gain under 4 meV more in the first or 8 meV in the second, and that gain is counted. One that runs out of steps may have up to 50 meV left. The size correction (after Kumagai and Oba) uses a static permittivity of 11.0 to 13.3 by axis.", "VASP then ran DD-RSH-CAM on three of the defect's structures and on the perfect cell, with the atoms held. Those are the states that were stable in r²SCAN or might become so, and the hybrid hasn't tested any other charge. The valence-band top is the perfect cell's highest level, moved by r²SCAN's step from its k-point to the true top, and the gap of 5.5 eV is DD-RSH-CAM's by our DFT code. These values leave out spin–orbit coupling, which hardly changes the ground state's gap. DD-RSH-CAM's share of exact exchange falls from 100% at short range to 25% at long range, which is the inverse of the crystal's electronic permittivity, and is half way between at 0.3 Å.", "Only its likeliest places were calculated, so a lower one may have been missed. Only the nearest neighbours are listed, so longer bonds may be left out.", "The remaining notes are on the crystal's structure and ground state.", "The gap in r²SCAN is typically 20 to 30% too narrow, by our tests."], "caution": "Some of these results are doubtful; see the notes after them.", "values": {"host_band_gap_eV": 5.47, "stable_charges": [1, 0], "transition_levels": [{"charges": "+1/0", "above_valence_band_eV": 5.43, "below_conduction_band_eV": 0.03, "kind": "shallow donor"}]}, "structure": {"cell": {"a": 3.187, "b": 10.78, "c": 7.706}, "sites": [["Sr", "4c", 0, 0.2562, 0.25], ["Sn", "4a", 0, 0, 0], ["O", "4c", 0, 0.9337, 0.25], ["O", "8f", 0, 0.3748, 0.5489]], "relaxed_in": "r²SCAN", "starting_structure": "a calculated one from the Alexandria database"}, "ground_state": {"method": "r²SCAN", "program": "our DFT code", "energy_above_hull_meV_per_atom": 68, "magnetic_order": "none"}, "notes_on_the_results": {"notes": ["As the Fermi level rises through the gap, the defect's charge goes from +1 to 0. (+1/0) is shallow: no deeper state of its electron was found, and a hydrogen-like model with a calculated band mass of 0.34 free-electron masses binds it by roughly 0.034 eV. No negative state was found to be stable in the gap (though the crossing (+1/−1) lies only 0.25 eV inside the conduction band).", "Counting from the valence-band top, the study from r²SCAN's energies, in HSE06's gap of 4.1 eV, has (+1/0) shallow, about 0.034 eV from the conduction-band bottom by a hydrogen-like model.", "At a charge of +1, it has 1 O at 1.03 Å.", "In DD-RSH-CAM some of the charge is in a band at a charge of 0, so that state is left out.", "These further numbers aren't settled. A state at a charge of 0 isn't counted, since some of the charge is in a band. If it is counted, then by DD-RSH-CAM's own states, at +1, 0 and −1, (+1/0) lies 0.28 eV inside the conduction band. The energy of so spread an electron depends on the cell. At its one k-point, the perfect crystal's lowest empty level lies 0.91 eV above the conduction-band bottom, and the electron gains up to 0.52 eV by exchange with itself.", "A shallow level's depth isn't the hybrid's own, since the model takes its mass and permittivity from the study in r²SCAN. In our tests on nine oxides of Zn, Cd or main-group metals, DD-RSH-CAM's gap was always wider than the measured one, by 0.7 eV on average. So this gap may be too wide, and levels may lie nearer one edge or both than is given.", "The remaining notes are on the crystal's structure and ground state.", "The crystal lies 68 meV per atom above another structure of this formula, a measured one (COD 9014162) in space group Pnma."]}, "run_times": {"this_property": ["Our DFT code, r²SCAN DFPT permittivity and Born charges with their ground state (10 atoms, 80 k-points, further k-points of its own for the field's response): 11 s on 16 vCPUs (Intel Xeon).", "Our DFT code, RPA@r²SCAN dielectric matrix at one q-point with its ground state (10 atoms, 5 k-points, 1,188 empty bands, 150 eV screening cutoff): 17 s on 16 vCPUs (Intel Xeon).", "Our DFT code, DD-RSH-CAM single point (10 atoms, 48 k-points): 11 s on 16 vCPUs (AMD EPYC).", "Our DFT code, DD-RSH-CAM's screened stand-in single point with band energies (10 atoms, 48 k-points, bands at 1 k-point): 23 s on 16 vCPUs (Intel Xeon).", "Our DFT code, r²SCAN single point (10 atoms, 80 k-points): 4 s on 4 vCPUs (AMD EPYC).", "Our DFT code, HSE06 single point with band energies (10 atoms, 48 k-points, bands at 1 k-point): 31 s on 16 vCPUs (Intel Xeon).", "Our DFT code, r²SCAN single point with band energies (10 atoms, 144 k-points, bands at 4 k-points): 9 s on 4 vCPUs (Intel Xeon).", "Our DFT code, r²SCAN DFPT Γ-point phonons, permittivity and Born charges with their ground state (10 atoms, 80 k-points, further k-points of its own for the field's response): 31 s on 16 vCPUs (Intel Xeon).", "pydefect, finite-size charge corrections, 20 runs: 1 to 2 s each on 4 vCPUs (AMD EPYC), summing to 38 s.", "Its runs, timed or not, include those on the perfect crystal, and the semilocal search for the defect's structures."]}}